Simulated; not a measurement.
{"formula": "La2Ag2Ga3", "space_group": "C2/m", "property": "optical response and colour of a metal", "method": {"name": "r²SCAN", "program": "dft", "known_error": "In our tests on 21 metals, its reflectance near 633 nm missed the measured one by 4 percentage points in the median, but by 19 to 28 in copper, TiN and AuAl₂, and in an earlier test by 38 in VN."}, "notes": ["The spectrum is that of independent particles, without local fields or spin–orbit coupling. The free electrons' damping isn't calculated, but taken as 0.1 eV. The transitions between bands are smeared by 0.1 eV, and their lifetimes, which would smooth peaks and dips, are left out.", "A reflectance is a flat surface's at normal incidence, and the colour is that of its mirror reflection in daylight. They and ε are means over polarisations. The film is free-standing and has that mean ε, and the sunlight is AM1.5G. The sphere is far smaller than the wavelength, and a value for a range is a mean over photon energy.", "r²SCAN puts the filled d bands of Ag too high, so any transitions from them begin too low, in a true metal by some tenths of an eV. r²SCAN misplaces the f levels of La, so the transitions from or to them are unreliable.", "The lowest plasmon is taken as the first energy at which ε₁ rises through zero with an ε₂ under 2, or under 5 if that zero is sharp. The strongest peak of energy loss can lie far higher. Over 8 eV ε₁ often grazes zero, so the plasmon can be many eV wide, and another zero could have counted. Its energy hasn't been tested against measurement."], "structure": {"cell": {"a": 10.856, "b": 4.628, "c": 6.703, "beta": 111.78}, "sites": [["La", "4i", 0.345, 0, 0.2263], ["Ag", "4i", 0.3501, 0, 0.7327], ["Ga", "2a", 0, 0, 0], ["Ga", "4i", 0.0888, 0, 0.4175]], "relaxed_in": "r²SCAN", "starting_structure": "a calculated one from the Alexandria database"}, "values": {"unscreened_plasma_energy_of_free_electrons_eV": 3.42, "least_unscreened_plasma_energy_over_polarisations_eV": 3.04, "polarisation_of_plasmon_and_onset": "in the direction in which the crystal conducts best", "lowest_plasmon_eV": 12.31, "interband_onset_eV": null, "reflectance_percent": {"450 nm": 54, "550 nm": 58, "633 nm": 57, "650 nm": 56}, "permittivity_at_633_nm": {"ε1": -1.3, "ε2": 23}, "interband_ε2": {"0.5 eV": 62, "0.75 eV": 44, "1 eV": 40, "1.25 eV": 33, "1.5 eV": 24, "2 eV": 22, "3 eV": 11, "5 eV": 6.6}, "plasmonic_quality_−ε1/ε2_at_633_nm": 0.06, "colour_CIELAB": {"L*": 81, "a*": -2, "b*": 3, "C*": 4}, "sunlight_absorbed_by_an_opaque_piece_percent": 40, "daylight_through_a_10_nm_film_percent": 21, "width_of_hyperbolic_range_eV": 0.0, "absorption_of_a_small_sphere_in_water_um2_per_um3": {"400 to 700 nm": 16, "700 to 1350 nm": 5.1}, "mean_interband_ε2_from_800_to_2500_nm": 39}, "ground_state": {"method": "r²SCAN", "program": "dft", "energy_above_hull_meV_per_atom": 132, "magnetic_order": "none"}, "notes_on_the_results": {"notes": ["The free electrons' plasma energy is 3.42 eV (3.7 at 18° from c, 3.4 at 40° from a and 3.0 along b). The plasmon is given for light polarised in the direction in which the crystal conducts best. That polarisation's ε₁ first rises through zero at 0.81 eV, but with an ε₂ of 39 that is too damped to count as a plasmon. The lowest zero that is sharp, or has little loss, is the plasmon at 12.31 eV.", "For light polarised in the direction in which the crystal conducts best, the ε₂ of the transitions between bands is already over 1 at 0.3 eV, the lowest energy that is looked at, so no onset is given. A clear window, in which it stays under 1 just above the plasmon, is looked for only where the plasmon lies under 5 eV.", "At 633 nm, by axis, ε is −5.8 + 25i at 35° from c, 0.01 + 23i along b and 1.9 + 20i at 13° from a. Depending on the polarisation, the reflectance runs from 52 to 62%, a contrast of 10 points.", "The absorption of a small sphere of it in water has no strong, clear peak between 0.5 and 5 eV, but rises to 81 μm² per μm³ by 5 eV. The sphere's plasmon needs ε₁ near −3.5 and a small ε₂.", "From 0.80 eV to 2.06 eV, ε₁ is negative for one polarisation and positive for another, and that is the widest of several such stretches. But to count as hyperbolic it has to be larger in size than ε₂ in both, and no such range is 0.05 eV wide. Within that stretch it comes nearest at 1.52 eV, where ε is −13 + 26i at 49° from c and 5.7 + 25i along b."]}, "run_times": {"this_property": ["r²SCAN single point with independent-particle optics (7 atoms, 420 k-points, 120 bands, k·p interpolation between the k-points): 3.1 min on 4 vCPUs (Intel Xeon)."]}}